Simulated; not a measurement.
{"property": "formation energy and charge levels of a defect in a 2D semiconductor or insulator", "host": "monolayer WSe₂ (2H)", "formula": "WSe2", "defect": "an adatom of Li", "symbol": "Li_ad", "series": ["Adatoms on monolayer WSe₂, with what is put in changing", "Monolayers with Li as an adatom, with the host changing"], "method": "Plane-wave PAW DFT in our DFT code, on a free-standing monolayer that repeats only in its plane, with no symmetry and no vibrations. r²SCAN+rVV10 made 78 rough relaxations in a cell of 48 sites at one k-point, from different sites, remade bonds, random moves and net spins, and from the lowest neutral shapes among 120 relaxations in the learned potential PET-MAD and in another. r²SCAN+rVV10 relaxed the lowest few at each charge in the main cell of 108 sites at Γ, and HSE06, which has no dispersion here, relaxed the lowest few of those, and each charge's shape at the next. r²SCAN+rVV10 also tried HSE06's lowest. rev-vdW-DF2 relaxed only r²SCAN+rVV10's lowest, or failing that HSE06's. Each of these three functionals has its own lattice, which is held. Forces were brought under 0.025 eV/Å. The charges from −2 to +2 were tried. The screened hybrid is a single point on HSE06's structure. It is r²SCAN with a share of exact exchange that follows the sheet's calculated screening, from 6% at short range to 100% at long range. Spin–orbit coupling is only in the values that name it, which are single points with any moment along the normal. Each listed charge's lowest state in the main cell was tested by our DFT code's search for lower electronic states. A charged cell is corrected to a lone defect by our own form of the dielectric-slab correction (after Komsa and others, Phys. Rev. X 4, 031044), with r²SCAN+rVV10's static polarisabilities and the far atoms' potentials. The large cell has 243 sites.", "lab_check_and_known_error": "This kind missed its lab check for levels, sites and ionisation energies, and passed it for the type of doping. The levels were measured by tunnelling in Mo and W dichalcogenides on substrates, while these sheets are free, and are themselves uncertain by 0.1 to 0.35 eV. With spin–orbit shifts added, HSE06's one-electron levels missed 21 measured depths by 0.30 eV on average (14% of the gap, against a mark of 10%), mostly by being shallower, and ordered 87% of clearly different pairs rightly. Its charge transition levels missed 12 by 0.29 eV (15%), the screened hybrid's by 0.27 (14%), and both ordered only 55% rightly. HSE06 had the measured type of doping in 24 of 26 cases, and the site, shape or spin in 10 of 14, some of them measured on thicker crystals, and two hosts' ionisation energies missed by 3% on average. Before doubtful measurements were set aside those were 25 of 29, 10 of 15 and, for three hosts, 6%. No formation energy was checked against a measurement. In r²SCAN+rVV10, and mostly in Mo and W dichalcogenides, a cell about twice as large moved formation energies and levels by 0.02 eV on average (under 1% of the mean energy or gap), though a shallow carrier's can move by 0.2. In that functional VASP repeated 49 formation energies to 0.02 eV on average (0.7% of their mean size), and 99 levels to under 0.01 eV (0.3% of the gap). In 59 cases from across this kind, a search with three times the starts found an HSE06 state that was over 0.1 eV lower (4% of a typical gap) at 10 of 195 charges, by up to 0.85 eV, though at none in a Mo or W dichalcogenide.", "definitions": "A defect counts as named while its guests stay near their sites and no other atom leaves its own by most of a bond. Other defects of the same atoms, such as swaps, weren't searched in full. Charge transition levels are thermodynamic, between the lowest shapes and spins found at each charge, and include the weakly screened energy of charging a sheet in vacuum. Of the band gaps, only the screened hybrid's and G₀W₀'s have that energy too, so a level just beyond another method's edge (a negative depth) can be inside a free sheet's gap. The screened hybrid's depths can be a few tenths of an eV too large, as its gap is mostly wider than G₀W₀'s and lacks spin–orbit coupling. A substrate or a dielectric would narrow the gap, and make donors and acceptors shallower. A carrier spreads over the cell if its mean weight on the outer half of the atoms is over 60% of that on all. A charge that is only such a carrier isn't counted, and a method that doesn't hold a charge has no value for its levels. A defect that is positive at mid-gap acts as a donor, and one that is negative as an acceptor, while a neutral one may still be a deep trap. There two charges are given where a level lies within 0.1 eV, and a neutral defect's spread carrier counts as given up. The screening length is 2π times the in-plane polarisability. One-electron levels are Kohn–Sham eigenvalues above that method's valence band, aligned by the far atoms with no charge correction. They're among the ten bands on either side of the last filled one, less those that spread over the cell. Without spin or spin–orbit coupling each holds two electrons. HSE06's solid reservoirs have r²SCAN+rVV10's cells, which are scaled to its own minimum unless they hold layers, chains or molecules. In a limit that is rich in one of the host's elements, the monolayer sets the other's, and no further compound is considered. A method in which the monolayer is unstable against its elements has no such limits. Heights count from the bent sheet, and nearest atoms are in Å from the defect's middle, with z along the normal. Moments are Hirshfeld's. A small v is a vacancy.", "notes": ["At the charge +2, r²SCAN+rVV10 didn't hold a further hole at the defect.", "At the charge -2, r²SCAN+rVV10 didn't hold a further electron at the defect.", "In the screened hybrid the charge -1 is stable over less than 0.15 eV, which is within the method's error."], "host_values": {"lattice_constants_Å": {"HSE06": [3.287], "r²SCAN+rVV10": [3.299], "rev-vdW-DF2": [3.304]}, "bonds_in_HSE06_Å": {"W–Se": [2.52]}, "band_gap_eV": {"HSE06": 2.08, "screened hybrid": 2.58, "r²SCAN+rVV10": 1.7, "rev-vdW-DF2": 1.6, "r²SCAN+rVV10 with spin–orbit coupling": 1.41, "G₀W₀ from r²SCAN, on HSE06's structure": 2.35}, "valence_band_from_the_vacuum_eV": {"HSE06": -5.47, "screened hybrid": -5.77, "r²SCAN+rVV10": -5.34, "rev-vdW-DF2": -5.31, "r²SCAN+rVV10 with spin–orbit coupling": -5.09}, "static_screening_length_in_r²SCAN+rVV10_Å": 44.1, "formation_energy_eV_per_formula_unit": {"HSE06": -1.94, "r²SCAN+rVV10": -1.62, "rev-vdW-DF2": -1.48}}, "formation_energy_when_neutral_eV": {"caution": "Some of these results are doubtful; see the notes after them.", "from bcc Li": {"HSE06": 0.5, "r²SCAN+rVV10": 0.32, "rev-vdW-DF2": 0.36, "r²SCAN+rVV10 in the large cell": 0.37}, "notes_on_the_results": {"caution": ["The defect overlaps its images, so this value depends on the cell's size. In r²SCAN+rVV10 it moves by +0.17 eV from Γ to the zone's boundary. In r²SCAN+rVV10, rev-vdW-DF2 and r²SCAN+rVV10 in the large cell a carrier spreads over the cell, unlike in HSE06."]}}, "energy_released_as_the_free_neutral_atom_joins_the_sheet_eV": {"HSE06": 1.05, "r²SCAN+rVV10": 1.3, "rev-vdW-DF2": 1.19, "r²SCAN+rVV10 in the large cell": 1.25}, "charge_with_the_Fermi_level_at_mid_gap": {"HSE06": "+1", "screened hybrid": "+1", "r²SCAN+rVV10": "+1", "rev-vdW-DF2": "+1"}, "charges_stable_within_the_gap": {"HSE06": [1, 0], "screened hybrid": [1, 0, -1]}, "charge_transition_levels": [{"transition": "(+1/0)", "caution": "Some of these results are doubtful; see the notes after them.", "from_the_vacuum_eV": {"HSE06": -3.89, "screened hybrid": -3.93, "r²SCAN+rVV10": -4.04, "rev-vdW-DF2": -4.14, "r²SCAN+rVV10 with spin–orbit coupling": -4.07, "r²SCAN+rVV10 in the large cell": -3.99}, "above_the_valence_band_eV": {"HSE06": 1.58, "screened hybrid": 1.84, "r²SCAN+rVV10": 1.3, "rev-vdW-DF2": 1.18, "r²SCAN+rVV10 with spin–orbit coupling": 1.02, "r²SCAN+rVV10 in the large cell": 1.35}, "below_the_conduction_band_eV": {"HSE06": 0.49, "screened hybrid": 0.74, "r²SCAN+rVV10": 0.4, "rev-vdW-DF2": 0.42, "r²SCAN+rVV10 with spin–orbit coupling": 0.39, "r²SCAN+rVV10 in the large cell": 0.35}, "notes_on_the_results": {"caution": ["The defect overlaps its images, so this value depends on the cell's size. In r²SCAN+rVV10 it moves by +0.17 eV from Γ to the zone's boundary. In r²SCAN+rVV10, rev-vdW-DF2, r²SCAN+rVV10 with spin–orbit coupling and r²SCAN+rVV10 in the large cell a carrier spreads over the cell, unlike in HSE06."]}}, {"transition": "(0/-1)", "caution": "Some of these results are doubtful; see the notes after them.", "from_the_vacuum_eV": {"HSE06": -3.19, "screened hybrid": -3.26, "r²SCAN+rVV10": -3.29, "rev-vdW-DF2": -3.47, "r²SCAN+rVV10 with spin–orbit coupling": -3.29, "r²SCAN+rVV10 in the large cell": -3.35}, "above_the_valence_band_eV": {"HSE06": 2.29, "screened hybrid": 2.5, "r²SCAN+rVV10": 2.06, "rev-vdW-DF2": 1.85, "r²SCAN+rVV10 with spin–orbit coupling": 1.8, "r²SCAN+rVV10 in the large cell": 2.0}, "below_the_conduction_band_eV": {"HSE06": -0.21, "screened hybrid": 0.07, "r²SCAN+rVV10": -0.36, "rev-vdW-DF2": -0.25, "r²SCAN+rVV10 with spin–orbit coupling": -0.39, "r²SCAN+rVV10 in the large cell": -0.29}, "notes_on_the_results": {"caution": ["The defect overlaps its images, so this value depends on the cell's size. In r²SCAN+rVV10 it moves by -0.17 eV from Γ to the zone's boundary. In r²SCAN+rVV10, rev-vdW-DF2, r²SCAN+rVV10 with spin–orbit coupling and r²SCAN+rVV10 in the large cell a carrier spreads over the cell, unlike in HSE06. At the charge -1 the carrier is lower when spread over the cell in r²SCAN+rVV10, where a higher state that holds it is counted."]}}], "agreement_of_the_methods": "HSE06, r²SCAN+rVV10 and rev-vdW-DF2 agree on the sign of the formation energy from the elements, and span 0.18 eV, or 36% of the largest. HSE06, screened hybrid, r²SCAN+rVV10 and rev-vdW-DF2 agree on its charge at mid-gap. From the vacuum, the 4 functionals' (+1/0) levels span 0.25 eV, or 12% of HSE06's gap. From the vacuum, the 4 functionals' (0/-1) levels span 0.28 eV, or 13% of HSE06's gap.", "states": [{"charge": 1, "method": "HSE06", "net_spin_μB": 0, "structure": "One Li lies 1.57 Å beyond the sheet's outer plane of atoms, in line with a site of W along the normal, with 3 Se at 2.50 Å and 1 W at 3.21 Å.", "Bader_charges_e": ["Li +0.90"], "one_electron_levels_in_the_gap_eV": {"HSE06": [], "r²SCAN+rVV10 with spin–orbit coupling": []}, "charge_correction_eV": 0.88, "nearest_atoms": ["Li 0.00 0.00 3.25", "Se 1.68 -0.97 1.68", "Se -1.68 -0.97 1.68", "Se 0.00 1.94 1.68", "W 0.00 0.00 0.04"], "next_states_found": [{"higher_by_eV": {"HSE06": 0.18}, "net_spin_μB": 0, "structure": "One Li lies 1.72 Å beyond the sheet's outer plane of atoms, in a hollow, with 3 Se at 2.58 Å."}]}, {"charge": 0, "method": "HSE06", "net_spin_μB": 1, "structure": "One Li lies 1.48 Å beyond the sheet's outer plane of atoms, in line with a site of W along the normal, with 3 Se at 2.45 Å and 1 W at 3.12 Å.", "largest_moments_μB": ["W 0.50", "W 0.09", "W 0.09", "W 0.05"], "Bader_charges_e": ["Li +0.89"], "one_electron_levels_in_the_gap_eV": {"HSE06": ["1.47: up, filled, 68% on W, 31% on Se"], "r²SCAN+rVV10 with spin–orbit coupling": []}, "nearest_atoms": ["Li 0.00 0.00 3.16", "Se 0.04 1.93 1.65", "Se 1.69 -0.93 1.65", "Se -1.74 -1.01 1.75", "W -0.13 -0.07 0.04"], "next_states_found": [{"higher_by_eV": {"HSE06": 0.23}, "net_spin_μB": 1, "structure": "One Li lies 1.61 Å beyond the sheet's outer plane of atoms, in a hollow, with 3 Se at 2.51 Å."}]}, {"charge": -1, "method": "HSE06", "net_spin_μB": 0, "structure": "One Li lies 1.48 Å beyond the sheet's outer plane of atoms, in line with a site of W along the normal, with 3 Se at 2.43 Å and 1 W at 3.14 Å. Of the host's atoms, these have drawn together: W–W from 3.29 to 2.92 Å and W–W from 3.29 to 2.93 Å.", "Bader_charges_e": ["Li +0.88"], "one_electron_levels_in_the_gap_eV": {"HSE06": ["0.20: filled, 68% on W, 32% on Se", "1.46: filled, 60% on W, 38% on Se"], "r²SCAN+rVV10 with spin–orbit coupling": ["1.08 (×2): filled"]}, "charge_correction_eV": 0.65, "nearest_atoms": ["Li 0.00 0.00 3.17", "Se -1.78 -1.03 1.90", "Se 0.02 1.88 1.63", "Se 1.63 -0.92 1.63", "W -0.29 -0.17 0.05"], "next_states_found": [{"higher_by_eV": {"HSE06": 0.19}, "net_spin_μB": 0, "structure": "One Li lies 1.60 Å beyond the sheet's outer plane of atoms, in a hollow, with 3 Se at 2.47 (×2) and 2.51 Å. Of the host's atoms, these have drawn together: W–W from 3.29 to 2.85 Å."}]}], "lowest_neutral_shapes_of_the_search": [{"method": "r²SCAN+rVV10, roughly, in the small cell", "above_the_lowest_eV": 0.0, "net_spin_μB": 1, "structure": "One Li lies 1.52 Å beyond the sheet's outer plane of atoms, in line with a site of W along the normal, with 3 Se at 2.46 (×2) and 2.48 Å and 1 W at 3.17 Å."}, {"method": "r²SCAN+rVV10, roughly, in the small cell", "above_the_lowest_eV": 0.16, "net_spin_μB": 1, "structure": "One Li lies 1.68 Å beyond the sheet's outer plane of atoms, in a hollow, with 3 Se at 2.52, 2.55 and 2.57 Å."}], "run_times": ["r²SCAN+rVV10 single point in our DFT code (48 atoms): 18 s on 4 vCPUs (AMD EPYC).", "r²SCAN+rVV10 rough relaxations of the search, up to eight in turn, in our DFT code, 18 runs (49 atoms): 55 to 16,894 s each on 4 vCPUs (AMD EPYC, Intel Xeon).", "relaxations with a learned potential, and not DFT (49 atoms): 10 s on one shared H100.", "relaxations with the learned potential PET-MAD, and not DFT (49 atoms): 71 s on 16 vCPUs (Intel Xeon).", "r²SCAN+rVV10 single point in our DFT code, 5 runs (108 to 109 atoms): 36 to 101 s each on 16 vCPUs (AMD EPYC).", "r²SCAN+rVV10 relaxation in our DFT code, 14 runs (109 atoms): 69 to 2,143 s each on 16 vCPUs (AMD EPYC, Intel Xeon).", "HSE06 single point in our DFT code (108 atoms): 14 s on one H200.", "HSE06 relaxation in our DFT code, 9 runs (109 atoms): 14 to 26 s each on one H200.", "HSE06 search for a lower electronic state in our DFT code, 3 runs (109 atoms): 49 to 59 s each on one H200.", "r²SCAN+rVV10 search for a lower electronic state in our DFT code, 3 runs (109 atoms): 440 to 620 s each on 16 vCPUs (AMD EPYC).", "screened hybrid single point in our DFT code (108 atoms): 24 s on one H100.", "screened hybrid single point with a search for a lower electronic state in our DFT code (109 atoms): 39 s on one H100.", "rev-vdW-DF2 single point in our DFT code (108 atoms): 27 s on 16 vCPUs (AMD EPYC).", "rev-vdW-DF2 relaxation with a search for a lower electronic state in our DFT code, 3 runs (109 atoms): 80 to 208 s each on 16 vCPUs (AMD EPYC).", "r²SCAN+rVV10 spin–orbit single point in our DFT code (108 atoms): 14 s on one H100.", "r²SCAN+rVV10 spin–orbit single point with a search for a lower electronic state in our DFT code, 3 runs (109 atoms): 18 to 44 s each on one H200.", "r²SCAN+rVV10 single point in our DFT code (243 atoms): 13 s on one H200.", "r²SCAN+rVV10 relaxation in our DFT code, 3 runs (244 atoms): 18 to 30 s each on one H200.", "screened hybrid single point with a search for a lower electronic state in our DFT code, 2 runs (109 atoms): 45 to 113 s each on one H200."]}